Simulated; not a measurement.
{"formula": "Mg4ZrN4", "space_group": "P-1", "property": "doping limits", "method": {"name": "r²SCAN supercells of the charged native defects, at one k-point, corrected for their size, and set against HSE06's band edges", "program": "VASP 6.6.1, with our DFT code for the band edges and the permittivity, and pydefect 0.10.1 for the correction", "known_error": "Where two crystals' limits differed by 0.75 eV or more, the one with the lower value had reached the higher measured carrier density in 26 of 26 p-type pairs, mostly against three oxides, and 36 of 47 n-type ones, and in wide gaps the limits can be too hopeful by 0.7 eV or more."}, "notes": ["The limits are from vacancies of Mg, Zr and N; interstitial Mg, Zr and N; the antisites N on Mg, N on Zr, Mg on N, Zr on N, Zr on Mg and Mg on Zr. Of the sites of Mg and N, only three each were calculated. Net charges are in brackets, with any spin. With its electrons paired, each is taken at its usual charges, or, if it has none, at growing charges of both signs, up to one that is too great for it, and beyond 4 only as far as its ions' full charges lead. Unpaired electrons are tried where one of those states has a level for them. A listed state needn't be the defect's stable one anywhere in the gap, and at a high charge may include carriers that the host traps beside it. The supercell has 72 atoms, and its images lie 10.4 Å apart. There, at one mean-value k-point, away from Γ, VASP relaxed 186 defect structures with PBEsol, and then, with r²SCAN, each defect's best at each charge that it held. A relaxation stops, often at its first step in the second functional, once it is predicted to gain under 4 meV more in the first or 8 meV in the second, and that gain is counted. One that runs out of steps may have up to 50 meV left. The size correction (after Kumagai and Oba) uses a static permittivity of 12.3 to 16.7 by axis.", "A limit is the Fermi level at which the first of these native defects costs nothing, and says nothing of whether a dopant dissolves or is shallow.", "The remaining notes are on the crystal's structure and ground state.", "The gap in r²SCAN is typically 20 to 30% too narrow, by our tests."], "structure": {"cell": {"a": 5.596, "b": 5.639, "c": 8.385, "alpha": 70.53, "beta": 81.18, "gamma": 67.37}, "sites": [["Mg", "2i", 0.2175, 0.3341, 0.2824], ["Mg", "2i", 0.2402, 0.5535, 0.9287], ["Mg", "2i", 0.2445, 0.9963, 0.0808], ["Mg", "2i", 0.2572, 0.7359, 0.5003], ["Zr", "2i", 0.2306, 0.1092, 0.7172], ["N", "2i", 0.0056, 0.0846, 0.3043], ["N", "2i", 0.0219, 0.3168, 0.8826], ["N", "2i", 0.3465, 0.3388, 0.4947], ["N", "2i", 0.4952, 0.8009, 0.8993]], "relaxed_in": "r²SCAN", "starting_structure": "a calculated one from the Materials Project"}, "values": {"host_band_gap_eV": 2.41, "p_type_limit_above_valence_band_eV": 1.16, "n_type_limit_below_conduction_band_eV": -0.4, "growth_for_these_limits": "the best for each doping"}, "ground_state": {"method": "r²SCAN", "program": "our DFT code", "energy_above_hull_meV_per_atom": 115, "magnetic_order": "none"}, "notes_on_the_results": {"notes": ["Aligned by the mean electrostatic potential, HSE06's valence-band top lies 0.59 eV below r²SCAN's, and its conduction-band bottom 0.04 eV below r²SCAN's, whose gap is 1.85 eV with the supercell's settings. HSE06 can make a gap this wide too narrow, and both limits too hopeful. In our tests the limits were up to 0.7 eV too hopeful in main-group oxides and nitrides, and the gaps fell shortest in salts, while those of titanates and a tantalate were about right. The chemical potentials are bounded by the crystal's competing phases, calculated in our DFT code with r²SCAN at 0 K, and by N₂ at 1000 K and 1 bar, with free energies from CODATA and the NIST-JANAF tables. Any lower form of its own formula is ignored. These energies put the crystal 115 meV per atom above its competing phases of other formulas, so it is taken as level with them, which narrows the chemical potentials' range or fixes them. No growth is in equilibrium with so unstable a crystal. Its own atoms' chemical potentials are on average 0.12 eV higher than those that are used, and one element's may be many times that, which could shift a limit either way.", "p-type limit: 1.16 eV, counted from the valence-band top into the gap. With the Fermi level there, Zr on Mg (2+) costs nothing. This is with chemical potentials, counted from the elements at 0 K, of −0.85 eV for Mg, −3.53 eV for Zr and −1.03 eV for N, in equilibrium with N₂ gas at 1000 K and 1 bar, solid Mg₃N₂ from the Materials Project and solid MgZrN₂ from the Materials Project.", "In that growth, with the Fermi level at the valence-band top, the formation energies, in the order in which the donors would pin it, are −2.32 eV for Zr on Mg (2+), −1.55 eV for the N vacancy (2+, spin 1/2), −2.20 eV for the N vacancy (3+), −2.22 eV for Mg on N (5+), −1.32 eV for Mg on N (4+, spin 1/2), −0.22 eV for the N vacancy (+), −0.23 eV for interstitial Mg (2+), −0.31 eV for Zr on N (6+, spin 1/2), −0.14 eV for Mg on N (3+), 0.01 eV for interstitial Zr (4+), 0.19 eV for interstitial N (3+), 0.44 eV for Zr on N (5+), 0.66 eV for interstitial N (2+, spin 1/2), 2.11 eV for Zr on N (4+, spin 1/2), 1.60 eV for interstitial Zr (3+, spin 1/2), 2.42 eV for N on Zr (4+, spin 1/2), 2.75 eV for N on Mg (4+, spin 1/2), 1.66 eV for Mg on N (2+, spin 1/2), 2.84 eV for N on Zr (3+), 2.96 eV for N on Mg (3+), 3.83 eV for Zr on N (3+, spin 1), 3.01 eV for N on Mg (2+, spin 1/2), 1.80 eV for interstitial N (+), 3.74 eV for N on Zr (2+, spin 1/2), 2.81 eV for N on Mg (+), 5.92 eV for Zr on N (2+, spin 1/2), 3.89 eV for Mg on N (+, spin 1), 4.36 eV for N on Zr (+) and 8.22 eV for Zr on N (+). Where a defect costs more at a greater charge, by these energies it never takes that charge with the Fermi level in the gap. For a lower form of Zr on N (+), a lower form of Zr on N (3+, spin 1), a lower form of Zr on N (5+) and Zr on N (7+) there is only a rough estimate from PBEsol, by which each would pin the Fermi level later. Zr on Mg (2+) has 5 N at 2.04 to 2.35 Å, where Mg had 5 N at 2.10 to 2.42 Å.", "n-type limit: −0.40 eV, counted from the conduction-band bottom into the gap, and so inside the band. Only with the Fermi level there would Mg on Zr (2−) cost nothing. In a gap this wide, the error in that edge leaves it open whether n-type doping is hindered. This is with chemical potentials, counted from the elements at 0 K, of 0.00 eV for Mg, −1.83 eV for Zr and −2.30 eV for N, in equilibrium with elemental Mg, solid Mg₃N₂ from the Materials Project and solid MgZrN₂ from the Materials Project.", "In that growth, with the Fermi level at the conduction-band bottom, the formation energies, in the order in which the acceptors would pin it, are 0.79 eV for Mg on Zr (2−), 1.90 eV for the N vacancy (2−, spin 1/2), 3.00 eV for the N vacancy (3−), 3.53 eV for interstitial N (3−), 2.41 eV for the Mg vacancy (2−), 1.26 eV for the N vacancy (−), 6.02 eV for the Zr vacancy (4−), 8.01 eV for N on Mg (5−), 5.22 eV for N on Mg (3−), 3.57 eV for interstitial N (2−, spin 1/2), 1.80 eV for Mg on Zr (−, spin 1/2), 7.35 eV for N on Mg (4−, spin 1/2), 6.03 eV for the Zr vacancy (3−, spin 1/2), 10.23 eV for N on Zr (5−), 9.17 eV for N on Zr (4−, spin 1/2), 8.37 eV for Mg on N (3−), 5.59 eV for N on Mg (2−, spin 1/2), 8.45 eV for N on Zr (3−, spin 1), 9.40 eV for Zr on N (3−, spin 1), 3.85 eV for interstitial N (−), 8.30 eV for N on Zr (2−, spin 1/2), 8.63 eV for Zr on N (2−, spin 1/2), 4.52 eV for Mg on N (−, spin 1), 7.29 eV for N on Mg (−), 8.34 eV for Zr on N (−) and 10.12 eV for N on Zr (−, spin 1). Where a defect costs more at a greater charge, by these energies it never takes that charge with the Fermi level in the gap. For a lower form of interstitial N (−), a lower form of N on Mg (5−) and a lower form of Zr on N (−) there is only a rough estimate from PBEsol, by which each would pin the Fermi level later. Mg on Zr (2−) has 4 N at 2.05 to 2.20 Å, where Zr had 4 N at 2.05 to 2.12 Å.", "N on Zr (7−), N on Zr (6−) and Mg on N (2−) are left out, since each doesn't hold that charge here, and gives electrons to the conduction band or to distant atoms. A hole or an electron in a wide orbital that is made of a band's own states is taken to move with that band's edge from r²SCAN to HSE06. The formation energies above include that change, which is 0.59 eV for N on Mg (2+, spin 1/2), −0.08 eV for the N vacancy (3−), −0.04 eV for the N vacancy (2−, spin 1/2), −0.04 eV for Mg on N (−, spin 1) and −0.15 eV for Mg on N (3−)."]}, "run_times": {"this_property": ["Our DFT code, r²SCAN single point (18 atoms, 48 k-points): 8 s on 4 vCPUs (AMD EPYC 9R45).", "Our DFT code, HSE06 single point with band energies (18 atoms, 48 k-points, bands at 2 k-points): 1.9 min on 16 vCPUs (AMD EPYC).", "Our DFT code, r²SCAN single point with band energies (18 atoms, 90 k-points, bands at 4 k-points): 8 s on 16 vCPUs (AMD EPYC).", "Our DFT code, r²SCAN DFPT Γ-point phonons, permittivity and Born charges with their ground state (18 atoms, 75 k-points, further k-points of its own for the field's response): 71 s on 16 vCPUs (AMD EPYC).", "pydefect, finite-size charge corrections, 249 runs: 1 to 16 s each on 4 vCPUs, summing to 9.6 min.", "Its runs, timed or not, include those on the perfect crystal, and any on an element, but not those behind its hull of competing phases."]}}